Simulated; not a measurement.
{"formula": "Eu3(BO3)2", "space_group": "C2/c", "property": "orbital make-up of the electronic states", "method": {"name": "r²SCAN, with Löwdin's projections of the states", "program": "our DFT code", "known_error": "In our tests on 61 crystals, our DFT code and VASP agreed within 0.05 eV on a centre and 1 point on a share nine times in ten, but another choice of orbitals often changes a share by 10 to 60% of itself, and typically moves a centre by 0.1 eV, or by 0.3 for an early metal's d and 0.7 for a metal's p."}, "notes": ["Our DFT code projects the states on free atoms' orbitals, made orthogonal by Löwdin's method, and our own script averages over energy, so counts and shares are approximate.", "A shell's centre is the mean energy of the middle 80% of its filled states, over all its element's atoms, and its marks are the means around their 10% and 90% points. Its count includes its share of the bonds, so a formally empty shell has one too.", "What a shell has below the lowest energy that is counted, as in the 2s bands of N, O and F, is left out, so its count can be short.", "Energies are from the valence-band top, and states are counted down to −12 eV. A shell may have gaps between its marks, so its centre is a mean and needn't be a level. Weight in a distant band can pull a mark far out, and the centre too.", "The shares of the highest filled and the lowest empty state are means over any states that are degenerate with them. Those within 0.3 eV can differ, since a flatter band nearby can outweigh that state.", "The d shell of Eu is wide enough to take in part of the neighbours' states, so its weight in the filled states can be too high.", "These states are calculated without spin–orbit coupling, which would split Eu 4f.", "The remaining notes are on the crystal's structure and ground state.", "r²SCAN can make the volume of a compound of divalent Eu 5% too small.", "r²SCAN puts europium's filled 4f states too high, so the real gap may be much wider than r²SCAN's.", "r²SCAN can choose the wrong magnetic order, or give one to a crystal that really has none."], "caution": "Some of these results are doubtful; see the notes after them.", "structure": {"cell": {"a": 9.663, "b": 9.057, "c": 6.851, "beta": 99.03}, "sites": [["Eu", "4e", 0, 0.1155, 0.25], ["Eu", "8f", 0.187, 0.4381, 0.0669], ["B", "8f", 0.1375, 0.2432, 0.6261], ["O", "8f", 0.0461, 0.3267, 0.4952], ["O", "8f", 0.1374, 0.0905, 0.6127], ["O", "8f", 0.2353, 0.3124, 0.7663]], "relaxed_in": "r²SCAN", "starting_structure": "a measured one from the Crystallography Open Database"}, "values": {"filled_shells": {"Eu 5d": {"electrons_per_atom": 0.8, "centre_eV": -6.59, "lower_mark_eV": -9.1, "upper_mark_eV": -2.9}, "Eu 4f": {"electrons_per_atom": 6.9, "centre_eV": -0.28, "lower_mark_eV": -0.5, "upper_mark_eV": -0.1}, "B 2p": {"electrons_per_atom": 1.0, "centre_eV": -8.26, "lower_mark_eV": -8.8, "upper_mark_eV": -7.1}, "O 2p": {"electrons_per_atom": 4.8, "centre_eV": -6.57, "lower_mark_eV": -9.2, "upper_mark_eV": -5.0}}, "shares_within_0.3_eV_of_the_valence_band_top_percent": {"Eu 4f": 98, "O 2p": 1, "Eu 5d": 1}, "shares_within_0.3_eV_of_the_conduction_band_bottom_percent": {"Eu 5d": 18, "Eu 4f": 18, "O 2p": 4, "B 2p": 2, "the rest": 59}, "shares_of_the_highest_filled_state_percent": {"Eu 4f": 96, "O 2p": 3, "Eu 5d": 1}, "shares_of_the_lowest_empty_state_percent": {"Eu 4f": 27, "Eu 5d": 8, "O 2p": 1, "B 2p": 1, "the rest": 63}, "other_spins_edge_below_the_valence_band_top_eV": 4.46, "other_spins_edge_above_the_conduction_band_bottom_eV": 0.15, "top_and_bottom_have_opposite_spins": false}, "ground_state": {"method": "r²SCAN", "program": "our DFT code", "energy_above_hull_meV_per_atom": 2, "magnetic_order": "ferromagnetic"}, "notes_on_the_results": {"notes": ["The rest of the states lies in shells that aren't named, such as most elements' outer s, or in no orbital, as between the atoms. At the conduction-band bottom it is so large that the named shells are a poor description. Most metals' empty p shells aren't projected on, so their neighbours' counts and shares take in part of that weight.", "The remaining notes are on the crystal's structure and ground state.", "The crystal's relaxation began in space group R-3c with 22 atoms in the primitive cell, and didn't keep that symmetry.", "One compound that might be among its lowest competing phases, Eu₁₂O₃(BO₃)₈ (structure by analogy, space group P-62m, with 47 atoms in its primitive cell), went uncalculated, so the energy above the hull may be too low.", "Going by its formulas, the lowest mixture of competing phases holds more trivalent Eu than the crystal does. r²SCAN binds that ion too weakly, and so puts the crystal too low against that mixture."]}, "run_times": {"this_property": ["Our DFT code, r²SCAN single point with density of states (44 atoms, 60 k-points, 288-point k-mesh for the density of states, spin-polarised): 8.7 min on 16 vCPUs (AMD EPYC)."]}}